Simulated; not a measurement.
{"material": "amorphous Zn₀.₆Zr₀.₄O₀.₈₅N₀.₃₇ on InGaAs₂", "family": "amorphous insulators on silicon, germanium and other cubic channels", "design": {"channel": "InGaAs2", "host": "Zn", "guest": "Zr", "share": 0.4, "nitrogen": 0.3}, "what": "one periodic stack of amorphous Zn₀.₆Zr₀.₄O₀.₈₅N₀.₃₇ and InGaAs₂(001), with two interfaces", "formula": "Ga24In24Zn45Zr30As40N30O72", "method": "A stack is periodic, with two abrupt interfaces on InGaAs₂(001), and has no native oxide, interlayer, hydrogen or fixed charge. Both of the channel's faces end in Ga and In. The insulator has just enough extra anions to take the electrons of the faces' cut bonds. The channel is an unstrained, ordered cell of eight atoms, and not a random alloy. The insulator was melted and quenched between the faces by the learned potential PET-MAD, with every mass set to 25 u, under restraints that keep the channel whole, its back bonds free of anions, the anions apart and the film unpolarised. Then r²SCAN relaxed it for up to about eight steps at one k-point, with the channel's inner planes held, and lined up the two sides by the potentials at their atoms. The insulator's edges are medians over 6 cells of the glass alone, which PET-MAD quenched and r²SCAN relaxed. They are from PBE0 with 1/ε∞ of exact exchange, in one snapshot of PET-MAD's zero-point and 300 K vibrations. The channel's edges are HSE06's at r²SCAN's lattice, with the valence edge raised as spin–orbit coupling raises r²SCAN's. The code is our DFT code, but for the channel's lattice and spin–orbit shift and the glass's ε∞, which are VASP's.", "check_against_measurements": {"summary": "This method failed its check, against internal photoemission from one group on 12 channels and photoemission from seven groups on silicon. Between channels, a change in the insulator's conduction edge over the channel's valence edge was 0.68 eV off (root mean square), where 0.5 was allowed and predicting no change gives 0.70. A change of insulator was 0.69 eV off for electrons, against 0.64, and 0.87 for holes, against 0.92. Without silica, both were about twice as far off as predicting no change. Against internal photoemission, the conduction edges of insulators other than silica lay 0.5 eV too low on silicon, on average, and 0.5 eV too high on germanium. Barriers for holes were 0.7 eV too high on average, and Al₂O₃'s and HfO₂'s on silicon 0.9 to 2.3 eV too high. Nine of the alloy channels weren't compared, SiGe among them. The channel's gap, which the barrier for electrons subtracts, is unchecked, as are the density, the permittivity and the bonds.", "properties": {}}, "caveats": ["The potential feels no long-range field, and it sets where the ions near the interface end up, and so the interface's dipole. Melting eight pairs again in r²SCAN moved their mean barriers by up to 0.7 eV, and the standard errors leave that out.", "A stack has a gap if r²SCAN gives it over 0.3 eV at its one k-point. The others are averaged in, and the mean is unsound if they are the majority.", "By our own rule, a cell is partly crystallised if its cations' strongest Bragg peak is over half a perfect crystal's. Glassy ones have 0.15 to 0.4 of it, and some lie between.", "The hybrid's gaps of these glasses can miss those of real films by about 2 eV either way. Silica's is 9.9 eV against a measured 8.9 (Afanas'ev and Stesmans, 2000)."], "this_stack": {"electron_barrier_ev": 1.884, "hole_barrier_ev": 0.961, "r2scan_gap_at_one_k_point_ev": 1.101}, "mean_of_all_stacks": {"electron_barrier_ev": 1.586, "hole_barrier_ev": 1.257, "percent_with_a_gap": 100.0}, "partly_crystallised": false, "strongest_bragg_peak_of_the_cations": 0.2, "mean_atom_of_the_channel_faces": {"bonds_to_insulator_anions": 1.938, "bonds_to_insulator_cations": 0.188, "bonds_along_the_face": 0.0, "share_with_under_four_bonds": 0.062}, "largest_force_left_ev_angstrom": 0.144, "quench_ps": 15.3, "structure_from_learned_potential": {"lattice_angstrom": [[11.782, 0.0, 0.0], [0.0, 11.782, 0.0], [0.0, 0.0, 34.981]], "sites_fractional": [["Ga", 0.0068, 0.0196, 0.4204], ["In", 0.2409, 0.2327, 0.4212], ["Ga", 0.0228, 0.5015, 0.4147], ["In", 0.2219, 0.7353, 0.4187], ["Ga", 0.532, 0.0022, 0.4294], ["In", 0.7459, 0.2076, 0.4322], ["Ga", 0.5112, 0.5135, 0.4236], ["In", 0.7304, 0.7295, 0.4135], ["As", 0.1209, 0.3624, 0.3753], ["As", 0.3969, 0.1173, 0.3861], ["As", 0.1076, 0.8773, 0.378], ["As", 0.386, 0.6288, 0.3812], ["As", 0.6187, 0.361, 0.3879], ["As", 0.8796, 0.1257, 0.3788], ["As", 0.6059, 0.8725, 0.3776], ["As", 0.8895, 0.6197, 0.3785], ["Ga", 0.9969, 0.2459, 0.3353], ["In", 0.2538, 0.0001, 0.3386], ["Ga", 0.9988, 0.7505, 0.3356], ["In", 0.2539, 0.5015, 0.3371], ["Ga", 0.5027, 0.2493, 0.3401], ["In", 0.7472, 0.996, 0.337], ["Ga", 0.4956, 0.7481, 0.3359], ["In", 0.7448, 0.4896, 0.3393], ["As", 0.1151, 0.125, 0.2947], ["As", 0.385, 0.375, 0.2947], ["As", 0.1151, 0.625, 0.2947], ["As", 0.385, 0.875, 0.2947], ["As", 0.6151, 0.125, 0.2947], ["As", 0.885, 0.375, 0.2947], ["As", 0.6151, 0.625, 0.2947], ["As", 0.885, 0.875, 0.2947], ["Ga", 0.0, 0.0, 0.2526], ["In", 0.25, 0.25, 0.2526], ["Ga", 0.0, 0.5, 0.2526], ["In", 0.25, 0.75, 0.2526], ["Ga", 0.5, 0.0, 0.2526], ["In", 0.75, 0.25, 0.2526], ["Ga", 0.5, 0.5, 0.2526], ["In", 0.75, 0.75, 0.2526], ["As", 0.1151, 0.375, 0.2105], ["As", 0.385, 0.125, 0.2105], ["As", 0.1151, 0.875, 0.2105], ["As", 0.385, 0.625, 0.2105], ["As", 0.6151, 0.375, 0.2105], ["As", 0.885, 0.125, 0.2105], ["As", 0.6151, 0.875, 0.2105], ["As", 0.885, 0.625, 0.2105], ["Ga", 0.0, 0.25, 0.1684], ["In", 0.25, 0.0, 0.1684], ["Ga", 0.0, 0.75, 0.1684], ["In", 0.25, 0.5, 0.1684], ["Ga", 0.5, 0.25, 0.1684], ["In", 0.75, 0.0, 0.1684], ["Ga", 0.5, 0.75, 0.1684], ["In", 0.75, 0.5, 0.1684], ["As", 0.1151, 0.125, 0.1263], ["As", 0.385, 0.375, 0.1263], ["As", 0.1151, 0.625, 0.1263], ["As", 0.385, 0.875, 0.1263], ["As", 0.6151, 0.125, 0.1263], ["As", 0.885, 0.375, 0.1263], ["As", 0.6151, 0.625, 0.1263], ["As", 0.885, 0.875, 0.1263], ["Ga", 0.9966, 0.0052, 0.0843], ["In", 0.2558, 0.2438, 0.0838], ["Ga", 0.9964, 0.495, 0.0834], ["In", 0.2453, 0.7581, 0.0866], ["Ga", 0.5009, 0.0047, 0.0805], ["In", 0.748, 0.2488, 0.0812], ["Ga", 0.501, 0.5005, 0.0859], ["In", 0.7516, 0.7474, 0.0829], ["As", 0.12, 0.3702, 0.0434], ["As", 0.3804, 0.1279, 0.0334], ["As", 0.1085, 0.8738, 0.0446], ["As", 0.3927, 0.6403, 0.0477], ["As", 0.6043, 0.3804, 0.0403], ["As", 0.8892, 0.1268, 0.0363], ["As", 0.6324, 0.883, 0.0348], ["As", 0.8723, 0.6086, 0.0389], ["Ga", 0.0343, 0.239, 0.9947], ["In", 0.2148, 0.012, 0.9988], ["Ga", 0.007, 0.7292, 0.0038], ["In", 0.246, 0.5234, 0.0108], ["Ga", 0.457, 0.3014, 0.9962], ["In", 0.8313, 0.9409, 0.9967], ["Ga", 0.5314, 0.7272, 0.0049], ["In", 0.703, 0.5228, 0.9928], ["Zn", 0.2598, 0.8836, 0.6137], ["O", 0.0207, 0.6584, 0.8339], ["O", 0.7745, 0.5157, 0.8305], ["O", 0.2218, 0.3115, 0.4762], ["Zn", 0.3273, 0.9559, 0.9063], ["N", 0.7976, 0.7873, 0.7817], ["O", 0.0046, 0.4302, 0.4633], ["N", 0.9629, 0.0019, 0.5647], ["O", 0.4144, 0.6055, 0.7958], ["O", 0.5092, 0.1082, 0.8031], ["O", 0.3757, 0.2561, 0.659], ["O", 0.5983, 0.3307, 0.5773], ["Zn", 0.0928, 0.3268, 0.7778], ["O", 0.6299, 0.8755, 0.5722], ["O", 0.7762, 0.8342, 0.4581], ["O", 0.9478, 0.4356, 0.5531], ["O", 0.996, 0.9562, 0.4695], ["Zr", 0.7746, 0.4051, 0.5566], ["Zn", 0.1644, 0.9767, 0.4777], ["O", 0.3628, 0.7451, 0.5356], ["N", 0.4149, 0.8509, 0.6113], ["Zn", 0.324, 0.0183, 0.7287], ["Zn", 0.4661, 0.5126, 0.6829], ["Zn", 0.5368, 0.3034, 0.5253], ["N", 0.73, 0.0522, 0.7665], ["O", 0.8854, 0.0015, 0.9148], ["O", 0.6014, 0.7408, 0.512], ["Zn", 0.8079, 0.6185, 0.6272], ["Zn", 0.378, 0.5029, 0.5283], ["O", 0.1132, 0.9249, 0.6351], ["Zn", 0.959, 0.5241, 0.5058], ["Zr", 0.3108, 0.3151, 0.7107], ["Zr", 0.0137, 0.2752, 0.6831], ["Zn", 0.9796, 0.0462, 0.62], ["Zn", 0.0461, 0.5703, 0.782], ["N", 0.4722, 0.0244, 0.7054], ["Zn", 0.4626, 0.1419, 0.8661], ["O", 0.8782, 0.8438, 0.8504], ["O", 0.4562, 0.2702, 0.7466], ["Zn", 0.5709, 0.8815, 0.8914], ["O", 0.7915, 0.6823, 0.6816], ["O", 0.3163, 0.8029, 0.8367], ["Zr", 0.2789, 0.353, 0.6154], ["N", 0.5199, 0.56, 0.5503], ["Zn", 0.8624, 0.8254, 0.6665], ["Zr", 0.0677, 0.0181, 0.9206], ["Zn", 0.1858, 0.4707, 0.4723], ["Zn", 0.6508, 0.6195, 0.6962], ["N", 0.5017, 0.8562, 0.7716], ["O", 0.8015, 0.6685, 0.8858], ["Zr", 0.1765, 0.2166, 0.8644], ["O", 0.1403, 0.362, 0.8898], ["N", 0.8313, 0.2391, 0.5688], ["Zn", 0.0564, 0.5075, 0.9549], ["N", 0.9278, 0.8187, 0.9664], ["O", 0.4246, 0.1987, 0.5144], ["O", 0.9902, 0.3635, 0.9633], ["Zr", 0.0301, 0.305, 0.5819], ["Zn", 0.8691, 0.7111, 0.7355], ["O", 0.0669, 0.8432, 0.8958], ["Zn", 0.4848, 0.1353, 0.6635], ["O", 0.4039, 0.4751, 0.6307], ["Zr", 0.8585, 0.4013, 0.7995], ["O", 0.7662, 0.0445, 0.8429], ["O", 0.1489, 0.1905, 0.8082], ["Zn", 0.4497, 0.52, 0.9445], ["Zr", 0.4078, 0.9356, 0.8152], ["N", 0.5139, 0.4806, 0.8938], ["O", 0.8689, 0.2066, 0.4756], ["N", 0.7244, 0.4716, 0.9342], ["O", 0.2125, 0.0685, 0.8918], ["O", 0.9459, 0.0958, 0.7846], ["O", 0.5679, 0.6616, 0.6159], ["O", 0.8182, 0.8245, 0.5291], ["O", 0.7897, 0.5645, 0.5218], ["O", 0.6378, 0.6013, 0.4411], ["O", 0.1703, 0.646, 0.7608], ["O", 0.6632, 0.3924, 0.5084], ["N", 0.8427, 0.9637, 0.6392], ["Zn", 0.0308, 0.8088, 0.6034], ["Zr", 0.1673, 0.7327, 0.9293], ["O", 0.7775, 0.2409, 0.9212], ["N", 0.2427, 0.0496, 0.5212], ["Zn", 0.9119, 0.4722, 0.7211], ["O", 0.5271, 0.269, 0.9507], ["O", 0.8204, 0.2634, 0.8363], ["N", 0.0256, 0.4287, 0.817], ["O", 0.0156, 0.1499, 0.8835], ["O", 0.0551, 0.2277, 0.5283], ["Zr", 0.1122, 0.0513, 0.7686], ["Zr", 0.8659, 0.9464, 0.8016], ["N", 0.8827, 0.7463, 0.602], ["Zr", 0.3875, 0.6599, 0.8517], ["O", 0.3453, 0.4816, 0.7154], ["O", 0.0661, 0.5962, 0.908], ["Zn", 0.0275, 0.2621, 0.4721], ["Zn", 0.3836, 0.8253, 0.4866], ["O", 0.7205, 0.2913, 0.7696], ["Zn", 0.5324, 0.9649, 0.6106], ["O", 0.3083, 0.68, 0.9083], ["Zn", 0.7517, 0.3985, 0.6614], ["O", 0.227, 0.5546, 0.5167], ["Zr", 0.8474, 0.1491, 0.8806], ["N", 0.503, 0.7022, 0.7011], ["O", 0.4654, 0.4967, 0.4744], ["Zn", 0.0585, 0.9494, 0.6882], ["Zr", 0.6461, 0.6226, 0.9071], ["Zr", 0.2547, 0.2287, 0.5295], ["O", 0.7441, 0.0294, 0.5319], ["O", 0.1981, 0.2202, 0.5855], ["O", 0.6069, 0.2257, 0.8653], ["Zr", 0.8054, 0.911, 0.5808], ["N", 0.2238, 0.8154, 0.4729], ["O", 0.1572, 0.8204, 0.5683], ["Zr", 0.6769, 0.1679, 0.8112], ["Zn", 0.4649, 0.7482, 0.6501], ["Zn", 0.1103, 0.796, 0.7516], ["N", 0.2931, 0.0293, 0.7895], ["N", 0.7383, 0.4805, 0.6101], ["O", 0.2791, 0.5203, 0.8497], ["Zr", 0.6204, 0.5652, 0.4995], ["Zr", 0.343, 0.2047, 0.7891], ["O", 0.005, 0.1038, 0.7109], ["N", 0.496, 0.9353, 0.4782], ["O", 0.2404, 0.1713, 0.7356], ["Zr", 0.5542, 0.4884, 0.6021], ["O", 0.1812, 0.9359, 0.7258], ["Zn", 0.9273, 0.8179, 0.486], ["Zr", 0.6188, 0.334, 0.9107], ["Zn", 0.1195, 0.992, 0.5514], ["O", 0.1691, 0.3334, 0.6763], ["N", 0.4567, 0.9801, 0.8758], ["Zn", 0.852, 0.3775, 0.9395], ["N", 0.9559, 0.3151, 0.7444], ["Zr", 0.188, 0.7193, 0.5213], ["N", 0.3491, 0.2528, 0.849], ["O", 0.5434, 0.7172, 0.8704], ["O", 0.3416, 0.3651, 0.5593], ["N", 0.5694, 0.6341, 0.9648], ["O", 0.7953, 0.2106, 0.6866], ["Zr", 0.8849, 0.1276, 0.5282], ["Zn", 0.577, 0.0441, 0.747], ["Zn", 0.4026, 0.0404, 0.5057], ["O", 0.01, 0.6861, 0.5109], ["Zn", 0.4555, 0.6947, 0.7547], ["O", 0.6596, 0.066, 0.4514], ["Zr", 0.113, 0.5053, 0.8608], ["O", 0.9157, 0.4162, 0.6711], ["Zn", 0.2888, 0.5298, 0.7662], ["Zn", 0.0675, 0.822, 0.8399], ["O", 0.9993, 0.2064, 0.6302], ["Zr", 0.5123, 0.7396, 0.5652], ["Zn", 0.3954, 0.4006, 0.8647], ["O", 0.9767, 0.8139, 0.7092], ["Zr", 0.8491, 0.669, 0.826], ["O", 0.3652, 0.4239, 0.9785], ["Zr", 0.8561, 0.8267, 0.9093], ["Zn", 0.7461, 0.0824, 0.6567], ["O", 0.2538, 0.364, 0.7708], ["Zr", 0.6758, 0.9002, 0.4987], ["N", 0.8882, 0.5663, 0.7635], ["N", 0.0928, 0.1118, 0.9691], ["Zr", 0.8502, 0.1684, 0.7398], ["N", 0.6234, 0.4544, 0.6934], ["O", 0.6903, 0.8284, 0.9211], ["N", 0.1291, 0.6383, 0.9811], ["O", 0.1308, 0.4229, 0.6047], ["Zn", 0.5963, 0.3489, 0.7342], ["Zn", 0.6504, 0.8242, 0.7778], ["O", 0.1107, 0.1258, 0.4421], ["Zn", 0.684, 0.194, 0.5925], ["O", 0.1462, 0.5816, 0.4337], ["Zn", 0.497, 0.8667, 0.7102], ["Zn", 0.8681, 0.6799, 0.5511], ["N", 0.6045, 0.099, 0.6276], ["N", 0.0462, 0.9005, 0.7928], ["O", 0.2265, 0.9028, 0.9466]]}, "structure_after_r2scan": {"lattice_angstrom": [[11.782, 0.0, 0.0], [0.0, 11.782, 0.0], [0.0, 0.0, 34.981]], "sites_fractional": [["Ga", 0.0067, 0.0235, 0.4204], ["In", 0.2401, 0.2361, 0.4213], ["Ga", 0.0227, 0.5057, 0.4147], ["In", 0.2222, 0.7404, 0.4196], ["Ga", 0.5326, 0.0074, 0.4299], ["In", 0.7475, 0.2144, 0.4327], ["Ga", 0.5116, 0.5191, 0.424], ["In", 0.7302, 0.7339, 0.4143], ["As", 0.1192, 0.3646, 0.3751], ["As", 0.3975, 0.1219, 0.3859], ["As", 0.1062, 0.879, 0.3777], ["As", 0.3865, 0.6337, 0.3813], ["As", 0.6177, 0.3639, 0.3882], ["As", 0.8798, 0.1305, 0.3786], ["As", 0.6049, 0.875, 0.3776], ["As", 0.8891, 0.6245, 0.3787], ["Ga", 0.9971, 0.2465, 0.3353], ["In", 0.2547, 0.0016, 0.3394], ["Ga", 0.9998, 0.7514, 0.3355], ["In", 0.2552, 0.5035, 0.338], ["Ga", 0.5035, 0.2512, 0.34], ["In", 0.7486, 0.9975, 0.3377], ["Ga", 0.4968, 0.7493, 0.3359], ["In", 0.7454, 0.4909, 0.3401], ["As", 0.1151, 0.125, 0.2947], ["As", 0.385, 0.375, 0.2947], ["As", 0.1151, 0.625, 0.2947], ["As", 0.385, 0.875, 0.2947], ["As", 0.6151, 0.125, 0.2947], ["As", 0.885, 0.375, 0.2947], ["As", 0.6151, 0.625, 0.2947], ["As", 0.885, 0.875, 0.2947], ["Ga", 0.0, 0.0, 0.2526], ["In", 0.25, 0.25, 0.2526], ["Ga", 0.0, 0.5, 0.2526], ["In", 0.25, 0.75, 0.2526], ["Ga", 0.5, 0.0, 0.2526], ["In", 0.75, 0.25, 0.2526], ["Ga", 0.5, 0.5, 0.2526], ["In", 0.75, 0.75, 0.2526], ["As", 0.1151, 0.375, 0.2105], ["As", 0.385, 0.125, 0.2105], ["As", 0.1151, 0.875, 0.2105], ["As", 0.385, 0.625, 0.2105], ["As", 0.6151, 0.375, 0.2105], ["As", 0.885, 0.125, 0.2105], ["As", 0.6151, 0.875, 0.2105], ["As", 0.885, 0.625, 0.2105], ["Ga", 0.0, 0.25, 0.1684], ["In", 0.25, 0.0, 0.1684], ["Ga", 0.0, 0.75, 0.1684], ["In", 0.25, 0.5, 0.1684], ["Ga", 0.5, 0.25, 0.1684], ["In", 0.75, 0.0, 0.1684], ["Ga", 0.5, 0.75, 0.1684], ["In", 0.75, 0.5, 0.1684], ["As", 0.1151, 0.125, 0.1263], ["As", 0.385, 0.375, 0.1263], ["As", 0.1151, 0.625, 0.1263], ["As", 0.385, 0.875, 0.1263], ["As", 0.6151, 0.125, 0.1263], ["As", 0.885, 0.375, 0.1263], ["As", 0.6151, 0.625, 0.1263], ["As", 0.885, 0.875, 0.1263], ["Ga", 0.9953, 0.0059, 0.0839], ["In", 0.2564, 0.2431, 0.0836], ["Ga", 0.9945, 0.4965, 0.0832], ["In", 0.2452, 0.7584, 0.0868], ["Ga", 0.5035, 0.0036, 0.0796], ["In", 0.7469, 0.249, 0.0807], ["Ga", 0.5003, 0.5018, 0.0858], ["In", 0.7494, 0.7513, 0.082], ["As", 0.1188, 0.3711, 0.044], ["As", 0.3827, 0.131, 0.033], ["As", 0.1072, 0.8735, 0.0454], ["As", 0.3944, 0.6434, 0.0481], ["As", 0.602, 0.3819, 0.0402], ["As", 0.8891, 0.1288, 0.0361], ["As", 0.6361, 0.8912, 0.0334], ["As", 0.8702, 0.6093, 0.039], ["Ga", 0.0337, 0.2397, 0.9948], ["In", 0.2159, 0.0124, 0.0004], ["Ga", 0.0075, 0.7293, 0.0047], ["In", 0.2472, 0.5244, 0.0125], ["Ga", 0.4535, 0.3112, 0.995], ["In", 0.8415, 0.9544, 0.9892], ["Ga", 0.5307, 0.7359, 0.005], ["In", 0.6957, 0.5282, 0.9931], ["Zn", 0.2585, 0.8907, 0.6139], ["O", 0.021, 0.6576, 0.8358], ["O", 0.7706, 0.5163, 0.8305], ["O", 0.2152, 0.317, 0.4755], ["Zn", 0.3294, 0.9589, 0.9086], ["N", 0.7956, 0.7927, 0.7837], ["O", 0.0033, 0.4388, 0.4633], ["N", 0.9623, 0.0132, 0.5647], ["O", 0.4176, 0.6049, 0.7977], ["O", 0.5063, 0.1109, 0.8056], ["O", 0.3687, 0.2611, 0.6602], ["O", 0.5977, 0.3421, 0.579], ["Zn", 0.0899, 0.3275, 0.7798], ["O", 0.6292, 0.8874, 0.5711], ["O", 0.7754, 0.8397, 0.4582], ["O", 0.9478, 0.4431, 0.5542], ["O", 0.9964, 0.9592, 0.4686], ["Zr", 0.7732, 0.4157, 0.5579], ["Zn", 0.1639, 0.9835, 0.4777], ["O", 0.3621, 0.754, 0.5362], ["N", 0.4141, 0.8583, 0.6112], ["Zn", 0.3247, 0.0199, 0.7311], ["Zn", 0.4621, 0.5185, 0.6845], ["Zn", 0.532, 0.3129, 0.5281], ["N", 0.7253, 0.0503, 0.7694], ["O", 0.8787, 0.0009, 0.9223], ["O", 0.6011, 0.7476, 0.512], ["Zn", 0.8063, 0.6325, 0.6281], ["Zn", 0.3778, 0.51, 0.5285], ["O", 0.1129, 0.9332, 0.6363], ["Zn", 0.9571, 0.5298, 0.5065], ["Zr", 0.3035, 0.317, 0.7128], ["Zr", 0.0042, 0.2751, 0.6854], ["Zn", 0.9785, 0.0538, 0.6205], ["Zn", 0.0485, 0.5702, 0.7835], ["N", 0.471, 0.0293, 0.7062], ["Zn", 0.46, 0.1447, 0.869], ["O", 0.8818, 0.8449, 0.8526], ["O", 0.4543, 0.2708, 0.7481], ["Zn", 0.5734, 0.8831, 0.8935], ["O", 0.7885, 0.6929, 0.6831], ["O", 0.3194, 0.8004, 0.8415], ["Zr", 0.2794, 0.357, 0.6166], ["N", 0.5188, 0.5688, 0.5506], ["Zn", 0.8613, 0.8362, 0.6689], ["Zr", 0.0676, 0.0137, 0.9224], ["Zn", 0.1848, 0.4785, 0.4724], ["Zn", 0.6491, 0.6273, 0.6986], ["N", 0.4973, 0.8592, 0.7731], ["O", 0.8054, 0.6646, 0.8868], ["Zr", 0.1724, 0.2155, 0.8663], ["O", 0.1349, 0.3605, 0.8916], ["N", 0.8296, 0.2493, 0.5695], ["Zn", 0.058, 0.5085, 0.9564], ["N", 0.935, 0.8165, 0.9662], ["O", 0.4217, 0.2092, 0.5133], ["O", 0.989, 0.3657, 0.9643], ["Zr", 0.0294, 0.3123, 0.5835], ["Zn", 0.8689, 0.7181, 0.7373], ["O", 0.071, 0.8418, 0.8979], ["Zn", 0.4808, 0.1421, 0.6646], ["O", 0.403, 0.4811, 0.6317], ["Zr", 0.8573, 0.3974, 0.8026], ["O", 0.763, 0.044, 0.8464], ["O", 0.1454, 0.1899, 0.8102], ["Zn", 0.4343, 0.5413, 0.9418], ["Zr", 0.4063, 0.936, 0.8181], ["N", 0.511, 0.4889, 0.8932], ["O", 0.873, 0.2128, 0.4749], ["N", 0.7224, 0.4766, 0.9351], ["O", 0.2114, 0.0687, 0.8944], ["O", 0.9441, 0.0947, 0.786], ["O", 0.5655, 0.6722, 0.6163], ["O", 0.8179, 0.8314, 0.5293], ["O", 0.7896, 0.5722, 0.5219], ["O", 0.6388, 0.6044, 0.4409], ["O", 0.1726, 0.648, 0.7626], ["O", 0.6615, 0.4, 0.5099], ["N", 0.8414, 0.9685, 0.6388], ["Zn", 0.0294, 0.819, 0.6053], ["Zr", 0.1741, 0.73, 0.9321], ["O", 0.7734, 0.2462, 0.9233], ["N", 0.2421, 0.0581, 0.5211], ["Zn", 0.9085, 0.4748, 0.7246], ["O", 0.5228, 0.2735, 0.9503], ["O", 0.8206, 0.2612, 0.8392], ["N", 0.0235, 0.4285, 0.8195], ["O", 0.0111, 0.1396, 0.8848], ["O", 0.0551, 0.2374, 0.5289], ["Zr", 0.1109, 0.0531, 0.7706], ["Zr", 0.866, 0.9472, 0.8044], ["N", 0.8826, 0.7553, 0.6012], ["Zr", 0.394, 0.6555, 0.8531], ["O", 0.3424, 0.4822, 0.7169], ["O", 0.0701, 0.5987, 0.91], ["Zn", 0.0299, 0.2711, 0.4729], ["Zn", 0.3833, 0.8331, 0.4871], ["O", 0.7162, 0.2892, 0.7722], ["Zn", 0.5304, 0.9742, 0.6108], ["O", 0.3192, 0.6672, 0.9152], ["Zn", 0.7469, 0.4202, 0.6627], ["O", 0.2276, 0.5629, 0.5164], ["Zr", 0.8422, 0.1472, 0.8845], ["N", 0.499, 0.7058, 0.7022], ["O", 0.4645, 0.5046, 0.4742], ["Zn", 0.0616, 0.955, 0.6901], ["Zr", 0.6468, 0.6294, 0.9081], ["Zr", 0.2519, 0.236, 0.53], ["O", 0.7446, 0.0384, 0.531], ["O", 0.1969, 0.2268, 0.586], ["O", 0.6051, 0.2294, 0.8671], ["Zr", 0.8054, 0.919, 0.581], ["N", 0.2235, 0.822, 0.4732], ["O", 0.1554, 0.8281, 0.569], ["Zr", 0.6734, 0.1668, 0.8142], ["Zn", 0.4635, 0.7578, 0.6512], ["Zn", 0.1119, 0.7979, 0.7536], ["N", 0.2919, 0.0299, 0.7925], ["N", 0.7361, 0.4938, 0.611], ["O", 0.2774, 0.5219, 0.8517], ["Zr", 0.6198, 0.572, 0.5], ["Zr", 0.3427, 0.2053, 0.7912], ["O", 0.0076, 0.1079, 0.7136], ["N", 0.4967, 0.9425, 0.4786], ["O", 0.2413, 0.1708, 0.7387], ["Zr", 0.552, 0.4998, 0.603], ["O", 0.1821, 0.9377, 0.7279], ["Zn", 0.9265, 0.8241, 0.4864], ["Zr", 0.6145, 0.3425, 0.9111], ["Zn", 0.119, 0.9999, 0.5516], ["O", 0.1605, 0.3337, 0.6804], ["N", 0.4588, 0.9824, 0.8781], ["Zn", 0.85, 0.3826, 0.9407], ["N", 0.9487, 0.3185, 0.7477], ["Zr", 0.1876, 0.7276, 0.5221], ["N", 0.3448, 0.2533, 0.8514], ["O", 0.5476, 0.7218, 0.8704], ["O", 0.3407, 0.3717, 0.5599], ["N", 0.5664, 0.6411, 0.9652], ["O", 0.8003, 0.2022, 0.6895], ["Zr", 0.8828, 0.1379, 0.5289], ["Zn", 0.5751, 0.0543, 0.7473], ["Zn", 0.4033, 0.0498, 0.506], ["O", 0.0106, 0.6919, 0.5105], ["Zn", 0.4565, 0.6991, 0.7569], ["O", 0.6614, 0.0717, 0.4497], ["Zr", 0.1121, 0.5056, 0.8626], ["O", 0.9086, 0.4184, 0.6742], ["Zn", 0.2905, 0.5308, 0.7681], ["Zn", 0.0708, 0.8205, 0.8416], ["O", 0.9961, 0.2132, 0.6312], ["Zr", 0.5112, 0.7499, 0.5656], ["Zn", 0.3924, 0.4004, 0.8668], ["O", 0.9762, 0.8206, 0.7102], ["Zr", 0.85, 0.6665, 0.8249], ["O", 0.3632, 0.433, 0.9777], ["Zr", 0.8606, 0.8175, 0.9097], ["Zn", 0.7423, 0.0852, 0.6571], ["O", 0.252, 0.3644, 0.7729], ["Zr", 0.6761, 0.9063, 0.4994], ["N", 0.8887, 0.5742, 0.7663], ["N", 0.0902, 0.1086, 0.9711], ["Zr", 0.8454, 0.1683, 0.7432], ["N", 0.6198, 0.4617, 0.6962], ["O", 0.6933, 0.8224, 0.9222], ["N", 0.1312, 0.639, 0.9832], ["O", 0.13, 0.4264, 0.6078], ["Zn", 0.5929, 0.3532, 0.7363], ["Zn", 0.6491, 0.837, 0.7795], ["O", 0.114, 0.1259, 0.441], ["Zn", 0.684, 0.2047, 0.5941], ["O", 0.1507, 0.5825, 0.4311], ["Zn", 0.4951, 0.871, 0.7119], ["Zn", 0.8706, 0.6869, 0.5512], ["N", 0.6015, 0.1089, 0.6282], ["N", 0.0462, 0.9003, 0.7948], ["O", 0.2298, 0.9013, 0.949]]}, "definitions": "The barrier for holes is the channel's valence edge less the insulator's, and that for electrons is the insulator's conduction edge less the channel's. By our own rule, the glass's valence edge passes over one filled level for every 20 anions, which in oxides usually puts it 0.2 to 0.7 eV under the highest, and with nitrogen can put it further. Its conduction edge passes over up to as many empty levels that are spread over fewer than ten atoms.", "run_times": ["r²SCAN and HSE06 on the channel's crystal in our DFT code (8 atoms): 279 s on 16 vCPUs (AMD EPYC).", "melt, quench and vibrations of the glass with PET-MAD, 6 runs (122 atoms): 2,447 to 2,571 s each on 4 vCPUs (AMD EPYC).", "r²SCAN relaxation of the glass in our DFT code, 6 runs (122 atoms): 163 to 595 s each on 16 vCPUs (AMD EPYC, Intel Xeon).", "levels of the glass in our DFT code, once with HSE06 and twice with dielectric-dependent PBE0, 6 runs (122 atoms): 713 to 1,082 s each on 16 vCPUs (Intel Xeon).", "melt and quench of the insulator on the channel with PET-MAD, 10 runs (265 atoms): 601 to 1,542 s each on 16 vCPUs (AMD EPYC, Intel Xeon).", "r²SCAN relaxation of the stack in our DFT code, 10 runs (265 atoms): 238 to 955 s each on 16 vCPUs (AMD EPYC, Intel Xeon)."]}